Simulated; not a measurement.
{"material": "amorphous Si₀.₆Ca₀.₄O₁.₁₆N₀.₂₉ on SiGe", "family": "amorphous insulators on silicon, germanium and other cubic channels", "design": {"channel": "SiGe", "host": "Si", "guest": "Ca", "share": 0.4, "nitrogen": 0.2}, "what": "one cell of amorphous Si₀.₆Ca₀.₄O₁.₁₆N₀.₂₉", "formula": "Ca19N14O56Si29", "method": "Quenched from the melt with the learned potential PET-MAD, which also gave the vibrations, and relaxed with its cell in r²SCAN (our DFT code). The gap with vibrations is from one snapshot, so its difference from the gap at rest is noisy. A gap is at Γ. It passes over one filled level for every 20 anions, and up to as many empty ones that are spread over fewer than ten atoms. The optical permittivity is from r²SCAN in VASP.", "check_against_measurements": {"summary": "This method failed its check, against internal photoemission from one group on 12 channels and photoemission from seven groups on silicon. Between channels, a change in the insulator's conduction edge over the channel's valence edge was 0.68 eV off (root mean square), where 0.5 was allowed and predicting no change gives 0.70. A change of insulator was 0.69 eV off for electrons, against 0.64, and 0.87 for holes, against 0.92. Without silica, both were about twice as far off as predicting no change. Against internal photoemission, the conduction edges of insulators other than silica lay 0.5 eV too low on silicon, on average, and 0.5 eV too high on germanium. Barriers for holes were 0.7 eV too high on average, and Al₂O₃'s and HfO₂'s on silicon 0.9 to 2.3 eV too high. Nine of the alloy channels weren't compared, SiGe among them. The channel's gap, which the barrier for electrons subtracts, is unchecked, as are the density, the permittivity and the bonds.", "properties": {}}, "caveats": ["By our own rule, a cell is partly crystallised if its cations' strongest Bragg peak is over half a perfect crystal's. Glassy ones have 0.15 to 0.4 of it, and some lie between.", "The hybrid's gaps of these glasses can miss those of real films by about 2 eV either way. Silica's is 9.9 eV against a measured 8.9 (Afanas'ev and Stesmans, 2000)."], "quench_ps": 14.1, "partly_crystallised": false, "density_g_cm3": 2.782, "optical_permittivity_zz": 2.838, "gap_ev": {"r2scan": 4.228, "hse06": 5.185, "dielectric_dependent_pbe0": 6.837, "dielectric_dependent_pbe0_with_vibrations": 6.724}, "cations": {"Ca": {"anions_around": 5.737, "median_bond_angstrom": 2.399}, "Si": {"anions_around": 4.0, "median_bond_angstrom": 1.655}}, "largest_force_left_ev_angstrom": 0.06, "structure_from_learned_potential": {"lattice_angstrom": [[11.7, 0.0, 0.0], [0.0, 11.7, 0.0], [0.0, 0.0, 11.7]], "sites_fractional": [["O", 0.3265, 0.877, 0.92], ["Ca", 0.1176, 0.4434, 0.1795], ["O", 0.6889, 0.9858, 0.2438], ["O", 0.7167, 0.4488, 0.3814], ["Ca", 0.6658, 0.649, 0.8433], ["O", 0.411, 0.4794, 0.8573], ["Ca", 0.1002, 0.9756, 0.0733], ["Si", 0.07, 0.1137, 0.4888], ["O", 0.1528, 0.0184, 0.8922], ["Ca", 0.6967, 0.1547, 0.7261], ["O", 0.6725, 0.4473, 0.8804], ["O", 0.5135, 0.9338, 0.0434], ["N", 0.5243, 0.3681, 0.2542], ["Si", 0.1284, 0.7253, 0.6962], ["O", 0.521, 0.5244, 0.4334], ["O", 0.6336, 0.9982, 0.4661], ["O", 0.0075, 0.7819, 0.3618], ["O", 0.617, 0.5743, 0.2256], ["Si", 0.3731, 0.9041, 0.0524], ["Si", 0.9446, 0.6974, 0.8551], ["O", 0.1655, 0.2987, 0.0716], ["O", 0.412, 0.9789, 0.4748], ["O", 0.7592, 0.3395, 0.6934], ["O", 0.2346, 0.6165, 0.2238], ["O", 0.0612, 0.9807, 0.4377], ["Ca", 0.8288, 0.5569, 0.2665], ["Si", 0.4836, 0.2414, 0.301], ["O", 0.4341, 0.6876, 0.7954], ["Ca", 0.589, 0.4469, 0.0662], ["Ca", 0.4354, 0.8109, 0.3874], ["O", 0.8047, 0.9939, 0.7353], ["Si", 0.2586, 0.7024, 0.1124], ["N", 0.6974, 0.0824, 0.043], ["Ca", 0.1464, 0.2897, 0.6713], ["Si", 0.5943, 0.473, 0.3223], ["O", 0.9032, 0.7028, 0.1648], ["N", 0.2037, 0.1664, 0.4935], ["Si", 0.9645, 0.9129, 0.348], ["O", 0.5297, 0.0956, 0.6309], ["Si", 0.0018, 0.3154, 0.3684], ["N", 0.8384, 0.9185, 0.4161], ["N", 0.4092, 0.5208, 0.6303], ["O", 0.6313, 0.8027, 0.3558], ["Si", 0.1468, 0.5689, 0.9248], ["O", 0.5626, 0.0481, 0.8505], ["Si", 0.83, 0.1334, 0.9923], ["O", 0.7705, 0.4128, 0.1096], ["Si", 0.7042, 0.9229, 0.3727], ["N", 0.276, 0.628, 0.9813], ["Si", 0.2381, 0.937, 0.8253], ["Si", 0.2603, 0.2701, 0.4113], ["O", 0.5391, 0.35, 0.7287], ["O", 0.1813, 0.44, 0.8868], ["O", 0.132, 0.7699, 0.1075], ["N", 0.0809, 0.6494, 0.8142], ["Si", 0.9928, 0.6888, 0.4653], ["Si", 0.0102, 0.6946, 0.0802], ["O", 0.3392, 0.2272, 0.2982], ["O", 0.084, 0.2533, 0.8529], ["O", 0.3098, 0.2408, 0.9231], ["O", 0.3259, 0.3151, 0.709], ["O", 0.159, 0.4601, 0.5976], ["Ca", 0.5642, 0.7381, 0.1424], ["Si", 0.4124, 0.4155, 0.7314], ["O", 0.2486, 0.7804, 0.3949], ["N", 0.0889, 0.5897, 0.4055], ["O", 0.8631, 0.634, 0.4699], ["Si", 0.4055, 0.6082, 0.9122], ["Si", 0.7648, 0.8732, 0.7905], ["O", 0.295, 0.0053, 0.1018], ["Ca", 0.8634, 0.4026, 0.9239], ["Si", 0.2164, 0.652, 0.3625], ["Ca", 0.9259, 0.917, 0.5991], ["N", 0.1481, 0.3594, 0.3696], ["N", 0.0394, 0.7461, 0.5881], ["O", 0.9636, 0.7757, 0.9725], ["O", 0.5259, 0.1469, 0.1996], ["O", 0.6676, 0.5419, 0.6732], ["O", 0.3574, 0.356, 0.4698], ["Ca", 0.6628, 0.6905, 0.5371], ["Si", 0.6609, 0.4211, 0.7445], ["O", 0.5192, 0.6234, 0.9906], ["Ca", 0.4069, 0.1588, 0.7764], ["Si", 0.6619, 0.1096, 0.1829], ["O", 0.5206, 0.1846, 0.4216], ["N", 0.9347, 0.3661, 0.2561], ["O", 0.8863, 0.7984, 0.7751], ["Si", 0.5164, 0.0673, 0.4971], ["O", 0.9202, 0.0287, 0.9882], ["N", 0.0508, 0.5647, 0.0341], ["O", 0.7402, 0.2135, 0.2328], ["O", 0.982, 0.1843, 0.4051], ["O", 0.4657, 0.7461, 0.5799], ["O", 0.8879, 0.2315, 0.0735], ["O", 0.322, 0.9882, 0.7268], ["Ca", 0.2344, 0.9251, 0.5385], ["Ca", 0.5029, 0.908, 0.7059], ["Ca", 0.8383, 0.8881, 0.0941], ["Si", 0.1854, 0.3042, 0.9335], ["N", 0.704, 0.8692, 0.9248], ["O", 0.853, 0.5974, 0.8696], ["O", 0.3126, 0.5716, 0.4226], ["O", 0.977, 0.3965, 0.4844], ["N", 0.3721, 0.7867, 0.1391], ["O", 0.8202, 0.1969, 0.8713], ["O", 0.2584, 0.6941, 0.655], ["Ca", 0.991, 0.0905, 0.8138], ["Ca", 0.8068, 0.4564, 0.5456], ["O", 0.1521, 0.8571, 0.7461], ["O", 0.6763, 0.8053, 0.7041], ["Ca", 0.326, 0.1871, 0.1034], ["Si", 0.8312, 0.3074, 0.1766], ["Si", 0.392, 0.6615, 0.6614], ["Si", 0.3977, 0.487, 0.4885], ["Si", 0.618, 0.9833, 0.959], ["Si", 0.1066, 0.4633, 0.4755], ["O", 0.0234, 0.1007, 0.6195], ["O", 0.9744, 0.9553, 0.2187]]}, "structure_after_r2scan": {"lattice_angstrom": [[11.627, -0.223, -0.045], [-0.223, 11.716, -0.007], [-0.045, -0.007, 11.693]], "sites_fractional": [["O", 0.3289, 0.8757, 0.9216], ["Ca", 0.1178, 0.4382, 0.1762], ["O", 0.6878, 0.9845, 0.2423], ["O", 0.7136, 0.4442, 0.3775], ["Ca", 0.6609, 0.6508, 0.8432], ["O", 0.4044, 0.4837, 0.8558], ["Ca", 0.1048, 0.9719, 0.0747], ["Si", 0.0682, 0.1105, 0.4874], ["O", 0.1576, 0.0149, 0.8946], ["Ca", 0.7053, 0.1529, 0.7249], ["O", 0.67, 0.4476, 0.882], ["O", 0.5183, 0.9339, 0.0439], ["N", 0.5184, 0.3672, 0.2495], ["Si", 0.1269, 0.7234, 0.6969], ["O", 0.5233, 0.5271, 0.4309], ["O", 0.6334, 0.9997, 0.4628], ["O", 0.0037, 0.7774, 0.3612], ["O", 0.6184, 0.5743, 0.2237], ["Si", 0.3769, 0.9046, 0.054], ["Si", 0.944, 0.7013, 0.8568], ["O", 0.1682, 0.2951, 0.0694], ["O", 0.4103, 0.9829, 0.4735], ["O", 0.7545, 0.3409, 0.695], ["O", 0.2337, 0.6135, 0.2242], ["O", 0.0606, 0.9768, 0.4386], ["Ca", 0.8309, 0.5567, 0.2676], ["Si", 0.4837, 0.2388, 0.3001], ["O", 0.4338, 0.6909, 0.7958], ["Ca", 0.5848, 0.4495, 0.0653], ["Ca", 0.4322, 0.8174, 0.3843], ["O", 0.8093, 0.9937, 0.734], ["Si", 0.2587, 0.7019, 0.1143], ["N", 0.7011, 0.0838, 0.0432], ["Ca", 0.1397, 0.2876, 0.6669], ["Si", 0.5922, 0.4726, 0.3189], ["O", 0.8979, 0.7036, 0.161], ["N", 0.2028, 0.166, 0.4932], ["Si", 0.9634, 0.9076, 0.3479], ["O", 0.5351, 0.0981, 0.6296], ["Si", 0.001, 0.311, 0.3686], ["N", 0.8366, 0.9145, 0.4148], ["N", 0.409, 0.524, 0.6292], ["O", 0.6258, 0.8021, 0.3541], ["Si", 0.1409, 0.5682, 0.9265], ["O", 0.5681, 0.0469, 0.8482], ["Si", 0.8353, 0.1373, 0.9929], ["O", 0.7675, 0.4139, 0.1131], ["Si", 0.702, 0.9226, 0.3712], ["N", 0.2731, 0.6289, 0.9828], ["Si", 0.2418, 0.9358, 0.8273], ["Si", 0.2604, 0.2697, 0.4106], ["O", 0.5321, 0.3535, 0.7297], ["O", 0.1736, 0.44, 0.8896], ["O", 0.1333, 0.7677, 0.1123], ["N", 0.076, 0.6472, 0.8147], ["Si", 0.9924, 0.6851, 0.4655], ["Si", 0.0082, 0.6943, 0.0812], ["O", 0.3381, 0.2213, 0.3005], ["O", 0.0969, 0.2433, 0.8478], ["O", 0.321, 0.2528, 0.9258], ["O", 0.3194, 0.3154, 0.7083], ["O", 0.1595, 0.4617, 0.5981], ["Ca", 0.5663, 0.7401, 0.1459], ["Si", 0.4072, 0.4187, 0.7308], ["O", 0.2461, 0.7795, 0.3943], ["N", 0.0866, 0.5869, 0.4061], ["O", 0.8614, 0.6277, 0.4693], ["Si", 0.4021, 0.6113, 0.9127], ["Si", 0.7664, 0.8737, 0.7904], ["O", 0.3018, 0.0061, 0.1013], ["Ca", 0.8596, 0.4133, 0.932], ["Si", 0.2157, 0.6497, 0.3624], ["Ca", 0.9238, 0.912, 0.5979], ["N", 0.1485, 0.3585, 0.3703], ["N", 0.039, 0.7456, 0.5878], ["O", 0.9704, 0.7797, 0.9736], ["O", 0.5259, 0.1429, 0.201], ["O", 0.6687, 0.542, 0.6737], ["O", 0.3593, 0.3579, 0.4682], ["Ca", 0.6583, 0.6873, 0.5351], ["Si", 0.6584, 0.422, 0.7456], ["O", 0.5172, 0.6261, 0.9918], ["Ca", 0.4113, 0.1651, 0.7743], ["Si", 0.6616, 0.1078, 0.1822], ["O", 0.5258, 0.1883, 0.4215], ["N", 0.9352, 0.3676, 0.2587], ["O", 0.8885, 0.8021, 0.777], ["Si", 0.5194, 0.0703, 0.4958], ["O", 0.9248, 0.0347, 0.9938], ["N", 0.0436, 0.5635, 0.0352], ["O", 0.741, 0.2123, 0.2353], ["O", 0.9812, 0.1781, 0.4009], ["O", 0.4639, 0.7496, 0.5789], ["O", 0.8879, 0.2408, 0.0731], ["O", 0.3259, 0.9897, 0.729], ["Ca", 0.2335, 0.9251, 0.5394], ["Ca", 0.5051, 0.9109, 0.7047], ["Ca", 0.839, 0.8897, 0.0939], ["Si", 0.1916, 0.3043, 0.9318], ["N", 0.706, 0.8708, 0.9239], ["O", 0.8464, 0.6043, 0.876], ["O", 0.314, 0.5735, 0.4217], ["O", 0.9763, 0.3883, 0.4868], ["N", 0.3737, 0.7886, 0.1421], ["O", 0.8283, 0.1966, 0.8699], ["O", 0.2562, 0.6924, 0.6563], ["Ca", 0.9952, 0.0838, 0.8153], ["Ca", 0.8035, 0.4514, 0.5425], ["O", 0.1542, 0.8547, 0.7474], ["O", 0.6772, 0.8046, 0.7024], ["Ca", 0.3292, 0.1905, 0.1029], ["Si", 0.8292, 0.3099, 0.1781], ["Si", 0.3902, 0.6637, 0.6612], ["Si", 0.3986, 0.4901, 0.4873], ["Si", 0.622, 0.9834, 0.9576], ["Si", 0.1064, 0.4612, 0.4758], ["O", 0.0195, 0.0981, 0.6172], ["O", 0.9771, 0.9517, 0.2195]]}, "run_times": ["r²SCAN and HSE06 on the channel's crystal in our DFT code (8 atoms): 40 s on 16 vCPUs (AMD EPYC).", "melt, quench and vibrations of the glass with PET-MAD, 6 runs (118 atoms): 1,782 to 1,885 s each on 4 vCPUs (AMD EPYC).", "r²SCAN relaxation of the glass in our DFT code, 6 runs (118 atoms): 143 to 249 s each on 16 vCPUs (AMD EPYC, Intel Xeon).", "levels of the glass in our DFT code, once with HSE06 and twice with dielectric-dependent PBE0, 6 runs (118 atoms): 214 to 504 s each on 16 vCPUs (AMD EPYC, Intel Xeon).", "melt and quench of the insulator on the channel with PET-MAD, 10 runs (238 atoms): 566 to 3,839 s each on 16 vCPUs (AMD EPYC, Intel Xeon).", "r²SCAN relaxation of the stack in our DFT code, 10 runs (238 atoms): 177 to 350 s each on 16 vCPUs (AMD EPYC, Intel Xeon)."]}